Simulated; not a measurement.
{"formula": "PbS", "space_group": "Fm-3m", "property": "the elastic constants, and the bulk, shear and Young's moduli", "method": {"name": "small strains, starting from the crystal as relaxed in optB86b-vdW", "program": "VASP 6.6.1", "run_in": "optB86b-vdW", "as_run": ["VASP strained the relaxed crystal, in optB86b-vdW."], "in_general": "The cell is strained slightly along each independent direction, its atoms are relaxed, and the elastic constants are read from the stresses, in the ground state's own method and magnetic order. The moduli are Hill's means for a dense polycrystal at 0 K. They say how a perfect crystal gives at first, and nothing of when it yields or breaks. Our DFT code, VASP or ABINIT gives the forces and stresses, and our own scripts fit the constants to them. Outside our DFT code they also relax the atoms, and they correct VASP's stress for its cutoff."}, "notes": ["VASP strained the relaxed crystal, in optB86b-vdW."], "caution": "Some of these results are doubtful; see the notes after them.", "structure": {"cell": {"a": 5.955}, "sites": [["Pb", "4a", 0, 0, 0], ["S", "4b", 0.5, 0.5, 0.5]], "relaxed_in": "optB86b-vdW", "starting_structure": "a measured one from the Crystallography Open Database"}, "values": {"bulk_modulus_in_GPa": 58, "shear_modulus_in_GPa": 32, "Young's_modulus_in_GPa": 81}, "notes_on_the_results": {"notes": ["Elastic constants in GPa (atoms relaxed under strains of about 1%): C₁₁ = 143, C₁₂ = 15.0, C₄₄ = 19.1.", "A polycrystal, by Hill's mean: bulk modulus 57.8 GPa, shear modulus 31.8 GPa, Young's modulus 80.7 GPa, Poisson's ratio 0.27. The crystal is so anisotropic that the mean is only a rough guide, since Reuss's and Voigt's bounds put the shear modulus between 26.5 and 37.1 GPa."]}, "run_times": {"this_calculation": ["The learned potential PET-OMat, finite-difference Hessian to precondition DFT's relaxation, 2 runs (2 atoms): 1 s each on 4 vCPUs (AMD EPYC).", "VASP, optB86b-vdW relaxation in a fixed cell for the elastic constants, 2 runs (2 atoms, 1,024 k-points, 1 step): 31 to 42 s each on 16 vCPUs (AMD EPYC).", "Together these used 20 vCPU-minutes."]}}